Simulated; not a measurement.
{"formula": "MgFe2PdO6", "space_group": "R3", "property": "infrared spectrum", "method": {"name": "r²SCAN+U (U = 2.5 eV on Fe), from the harmonic vibrations at Γ and the Born charges, with those charges from Berry phases, and with the electronic permittivity in HSE06", "program": "dft", "known_error": "In our tests of r²SCAN on 200 measured infrared and Raman lines of 41 crystals, half of the frequencies were within 1.6% and nine in ten within 7%, soft ones worst, but no intensity was compared with a measurement; none of those tests was on a magnet."}, "notes": ["In our tests HSE06's electronic permittivity was 5% below the measured one in MnO, and 7 to 25% below PBEsol+U's in four oxides.", "By symmetry, the optical modes are 9A + 9E, seen in both Raman and infrared spectra.", "Only a few kinds of bond are examined in naming a mode's motion, so it may also stretch others.", "The lines are at their harmonic, transverse frequencies. Stability away from Γ wasn't calculated. Intensities are areas, averaged over directions and for a mole of the formula as it's written. A relative one has the largest as 100. Brackets give the direction of the field that is absorbed. Only the main shares of the kinetic energy are given.", "The remaining notes are on the crystal's structure and ground state.", "In our tests on oxides, the gap in r²SCAN with a U missed measured ones by 0.5 eV on average, and was about as often too wide as too narrow.", "r²SCAN+U can choose the wrong magnetic order, or give one to a crystal that really has none."], "structure": {"cell": {"a": 5.089, "c": 13.796}, "sites": [["Mg", "3a", 0, 0, 0], ["Fe", "3a", 0, 0, 0.2067], ["Fe", "3a", 0, 0, 0.493], ["Pd", "3a", 0, 0, 0.6968], ["O", "9b", 0.03, 0.3561, 0.7712], ["O", "9b", 0.0375, 0.6759, 0.2694]], "relaxed_in": "r²SCAN+U (U = 2.5 eV on Fe)", "starting_structure": "a calculated one, made by putting other elements into a structure from the Materials Project or the Crystallography Open Database and relaxing it with the learned potential PET-OMat"}, "values": {"infrared_active_lines": 18, "strongest_line_cm-1": 504, "its_intensity_km_per_mol": 2188, "total_intensity_km_per_mol": 9010, "highest_polar_longitudinal_frequency_cm-1": 690, "lines": [{"frequency_cm-1": 187, "symmetry": "A (∥ c)", "relative_intensity": 0, "raman_active": true, "kinetic_energy": "Fe 88%"}, {"frequency_cm-1": 232, "symmetry": "E (⊥ c)", "relative_intensity": 32, "raman_active": true, "kinetic_energy": "Fe 59%, Pd 29%"}, {"frequency_cm-1": 259, "symmetry": "A (∥ c)", "relative_intensity": 14, "raman_active": true, "kinetic_energy": "Fe 31%, Pd 30%, Mg 26%"}, {"frequency_cm-1": 260, "symmetry": "E (⊥ c)", "relative_intensity": 6, "raman_active": true, "kinetic_energy": "Fe 79%, O 16%"}, {"frequency_cm-1": 287, "symmetry": "E (⊥ c)", "relative_intensity": 2, "raman_active": true, "kinetic_energy": "O 84%"}, {"frequency_cm-1": 320, "symmetry": "A (∥ c)", "relative_intensity": 30, "raman_active": true, "kinetic_energy": "O 46%, Fe 30%, Mg 20%"}, {"frequency_cm-1": 328, "symmetry": "E (⊥ c)", "relative_intensity": 11, "raman_active": true, "kinetic_energy": "O 58%, Mg 34%"}, {"frequency_cm-1": 370, "symmetry": "E (⊥ c)", "relative_intensity": 18, "raman_active": true, "kinetic_energy": "O 48%, Mg 31%"}, {"frequency_cm-1": 373, "symmetry": "A (∥ c)", "relative_intensity": 0, "raman_active": true, "kinetic_energy": "O 39%, Mg 31%, Pd 16%"}, {"frequency_cm-1": 410, "symmetry": "A (∥ c)", "relative_intensity": 0, "raman_active": true, "kinetic_energy": "O 95%"}, {"frequency_cm-1": 446, "symmetry": "E (⊥ c)", "relative_intensity": 37, "raman_active": true, "kinetic_energy": "O 87%", "motion": "stretches Fe–O"}, {"frequency_cm-1": 489, "symmetry": "A (∥ c)", "relative_intensity": 27, "raman_active": true, "kinetic_energy": "O 89%", "motion": "stretches Fe–O"}, {"frequency_cm-1": 504, "symmetry": "E (⊥ c)", "relative_intensity": 100, "raman_active": true, "kinetic_energy": "O 78%"}, {"frequency_cm-1": 522, "symmetry": "A (∥ c)", "relative_intensity": 37, "raman_active": true, "kinetic_energy": "O 90%", "motion": "stretches Pd–O and Fe–O"}, {"frequency_cm-1": 570, "symmetry": "E (⊥ c)", "relative_intensity": 69, "raman_active": true, "kinetic_energy": "O 94%", "motion": "stretches Pd–O and Fe–O"}, {"frequency_cm-1": 576, "symmetry": "A (∥ c)", "relative_intensity": 24, "raman_active": true, "kinetic_energy": "O 97%", "motion": "stretches Fe–O and Pd–O"}, {"frequency_cm-1": 608, "symmetry": "E (⊥ c)", "relative_intensity": 2, "raman_active": true, "kinetic_energy": "O 96%", "motion": "stretches Fe–O and Pd–O"}, {"frequency_cm-1": 636, "symmetry": "A (∥ c)", "relative_intensity": 0, "raman_active": true, "kinetic_energy": "O 99%", "motion": "stretches Pd–O and Fe–O"}]}, "ground_state": {"method": "r²SCAN+U", "program": "dft", "energy_above_hull_meV_per_atom": 34, "magnetic_order": "antiferromagnetic"}, "notes_on_the_results": {"notes": ["The Born charges, as means over directions and each element's atoms, are 2.14 for Mg, 4.07 for Fe, 2.98 for Pd and −2.21 for O. A line's dipole needn't follow from the mean Born charges, since their principal values run from −3.52 to −1.13 for O."]}, "run_times": {"this_property": ["r²SCAN+U finite-difference Γ-point phonons with their ground state (20 atoms, 81 k-points, spin-polarised): 4.6 min on 16 vCPUs (Intel Xeon).", "r²SCAN+U single point with Berry-phase polarisation, 21 runs (20 atoms, 6×6×6 k-mesh, spin-polarised): 34 s to 2.5 min each on 16 vCPUs, summing to 31 min.", "HSE06 single point (20 atoms, 25 k-points, spin-polarised): 37 s on 16 vCPUs (Intel Xeon).", "HSE06 DFPT permittivity and Born charges with their ground state (20 atoms, 25 k-points, further k-points of its own for the field's response, spin-polarised): 2.5 min on 32 vCPUs (Intel Xeon).", "Together these used 11 vCPU-hours."]}}